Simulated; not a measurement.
{"title": "AsH₃(g) → AsH₂* + H*, at two bonded surface atoms (bare Ga and bare Bi) on GaAs(110)", "sort": "dissociative adsorption", "process": "epitaxy on GaAs from the vapour, or its doping, pretreatment or contamination", "equation": "AsH₃(g) → AsH₂* + H*", "surface": "GaAs(110): unreconstructed, and the face of cleavage rather than the usual one of growth. It is clean. The site is two bonded surface atoms (Ga and Bi), which are bare. In the equation, * marks a group on the surface.", "molecules": ["arsine"], "series": [{"series": "dissociative adsorption, as the site's atoms change (reaction: AsH₃(g) → AsH₂* + H*; crystal: GaAs; face: (110); cover of the other sites: none; site: two bonded surface atoms)", "what_changes": "the site's atoms", "here": "at two bonded surface atoms (bare Ga and bare Bi)"}, {"series": "dissociative adsorption, as the reaction changes (crystal: GaAs; face: (110); cover of the other sites: none; at two bonded surface atoms (bare Ga and bare Bi))", "what_changes": "the reaction", "here": "AsH₃(g) → AsH₂* + H*"}], "method": {"slab": "The slab has 5 atomic layers, and was built at the bulk's r²SCAN+rVV10 lattice constants. Its lowest layer is held, as is the underside's ending of H. The top's reconstruction and cover were chosen, and weren't tested against others. For this record DFT relaxed all but the 24 held atoms of the slab's 72 (BiGa₃₀As₂₉H₁₂), in a periodic cell of 11.98 by 11.30 Å at 90° (1.35 nm²) that is 25 Å high.", "dft": "Plane-wave PAW DFT in our DFT code, with a cutoff of 510 eV (around which the plane waves fade out), a 2×2 mesh of k-points shifted from Γ by 0.5 and 0.5 of a step, Gaussian smearing of 0.02 eV and a dipole correction. Each gas is one molecule in a box, at the same cutoff. Structures were converged on r²SCAN+rVV10's own forces, to 0.03 eV/Å unless a doubt says otherwise, by our optimiser, in which a learned potential only chooses the next point. Each energy is then a single point with a search for lower electronic states, magnetic ones included. The values in HSE06-D3(BJ), rev-vdW-DF2, RPBE and ωB97M-V are such single points on r²SCAN+rVV10's structures, and not those methods' own minima or saddles. RPBE has no dispersion term, so can put a state that dispersion binds, as it does a large adsorbed molecule, far too high.", "search": "Paths were searched with the potential PET-MAD (PET-MAD-S 1.6, learned from r²SCAN without spin), with D3(BJ) added. From 2 choices of reacting atoms it relaxed 100 poses with the bonds half made, tried to climb from 16 of them to saddles, and drove the bonds from 10 other starts, and found 13 paths, repeats included. The choices were of these sorts: AsH₂ goes to the Ga atom and H to the Bi atom; AsH₂ goes to the Bi atom and H to the Ga atom. 3 of the lowest paths were then tried in DFT. The record gives one that runs downhill from the gas if there is one, and otherwise the lowest, preferring those without side reactions. Each saddle has a negative curvature in DFT, and was followed down on both sides. A lower path, or another reaction altogether, may exist. Any barrier between the gas and the path's start wasn't searched for in DFT.", "zero_point_terms": "They are harmonic, from the vibrations of 10 atoms at and around the reacting bonds, with all the others held. Each is for r²SCAN+rVV10's own states, and needn't suit a method whose value is between others.", "warnings": "The optimiser's points go through the program's interface for dynamics, which can warn of a trajectory's energy whenever the search jumps to an unrelated structure. A real change of electronic state at a given structure shows against its single point, and is then listed as a doubt."}, "known_errors": ["This sort of step missed our check against measurements. Against 3 measured activation energies of hydrides' and HCl's sticking on Si(001) and Ge(001), with zero-point terms added and the lowest of our mechanisms for each, r²SCAN+rVV10 was off by 0.33 eV on average (98% of their mean size), and too low in each. On the same structures the error was 0.26 eV (77%) in HSE06-D3(BJ), 0.21 eV (62%) in rev-vdW-DF2, 0.19 eV (57%) in RPBE. An apparent activation energy of sticking is only a rough measure of the saddle's energy from the gas.", "In 94 random steps of this kind, a second search with two to four times the tries found a path more than 0.1 eV lower, or one with no barrier, in 6, where barriers averaged 1.0 eV. Six slower ones hadn't ended, and neither search can find a mechanism that wasn't among its routes.", "On our structures, mostly of non-metals, VASP's single points repeated 133 of r²SCAN+rVV10's barriers to 0.008 eV on average (1% of their mean size), and 159 reaction energies to 0.012 eV (1%). A finer k-mesh moved such values by under 0.01 eV on average (under 1%), and by 0.17 eV at most.", "Energies are electronic ones, extrapolated to no smearing, with no zero-point, thermal or entropy terms and no spin–orbit coupling. They hold for this slab and coverage, and the slab's size wasn't varied for this case."], "reacting_bonds": {"site_and_mechanism": "AsH₂ goes to the Ga atom and H to the Bi atom", "bonds_to_form": ["As73–Ga5", "H74–Bi2"], "bonds_to_break": ["As73–H74"]}, "outcome": "One saddle was found on the path.", "values": [{"quantity": "barrier", "definition": "The energy of the saddle less that of the adsorbed complex. The path itself starts 0.33 eV above the latter, and no barrier between those two was calculated.", "eV": {"r²SCAN+rVV10": 1.05, "HSE06-D3(BJ)": 1.13, "rev-vdW-DF2": 0.94, "RPBE": 0.97, "ωB97M-V": 1.37}, "agreement": "The slab's 4 methods with dispersion span 0.43 eV, or 41% of r²SCAN+rVV10's value.", "zero_point_term_to_add_eV": {"r²SCAN+rVV10": -0.1}}, {"quantity": "saddle's energy from the gas", "definition": "The energy of the saddle less that of the reactants apart. It's negative where the saddle lies below the gas's level.", "eV": {"r²SCAN+rVV10": 0.4, "HSE06-D3(BJ)": 0.29, "rev-vdW-DF2": 0.45, "RPBE": 0.96, "ωB97M-V": 0.71}, "agreement": "The slab's 4 methods with dispersion agree on the sign, and span 0.42 eV, or 105% of r²SCAN+rVV10's value. RPBE, without dispersion, has the same sign as r²SCAN+rVV10.", "zero_point_term_to_add_eV": {"r²SCAN+rVV10": -0.03}}, {"quantity": "reverse barrier", "definition": "The energy of the saddle less that of the path's end.", "eV": {"r²SCAN+rVV10": 0.5, "HSE06-D3(BJ)": 0.53, "rev-vdW-DF2": 0.45, "RPBE": 0.46, "ωB97M-V": 0.76}, "agreement": "The slab's 4 methods with dispersion span 0.31 eV, or 62% of r²SCAN+rVV10's value.", "zero_point_term_to_add_eV": {"r²SCAN+rVV10": -0.04}}, {"quantity": "adsorption energy", "definition": "The energy of the adsorbed complex less that of the reactants apart. It's negative where the gas binds, before it reacts. Only places near the reacting sites were searched.", "eV": {"r²SCAN+rVV10": -0.65, "HSE06-D3(BJ)": -0.83, "rev-vdW-DF2": -0.48, "RPBE": 0.0, "ωB97M-V": -0.66}, "agreement": "The slab's 4 methods with dispersion agree on the sign, and span 0.35 eV, or 54% of r²SCAN+rVV10's value.", "zero_point_term_to_add_eV": {"r²SCAN+rVV10": 0.06}}, {"quantity": "reaction energy", "definition": "The energy of the path's end less that of the reactants apart. It's negative where the step releases energy. The product is the minimum in which this path ends, and may not be the lowest.", "eV": {"r²SCAN+rVV10": -0.1, "HSE06-D3(BJ)": -0.23, "rev-vdW-DF2": 0.01, "RPBE": 0.51, "ωB97M-V": -0.05}, "agreement": "The slab's 4 methods with dispersion lie on both sides of zero, and span 0.24 eV. RPBE, without dispersion, has the opposite sign to r²SCAN+rVV10.", "zero_point_term_to_add_eV": {"r²SCAN+rVV10": 0.0}}], "rate_constants": {"about": "log₁₀ of rates in s⁻¹ over one saddle at one site, by harmonic transition-state theory. Each takes its method's energies, and r²SCAN+rVV10's quantum vibrations of the atoms that the zero-point terms cover, with those under 50 cm⁻¹ raised to that. The spread is that of the methods with dispersion. It isn't the whole error, since tunnelling, other paths, anharmonic motion and the other atoms' entropy are left out. None is given where a barrier is too low for the theory, or from a molecule that the method binds by under 3kT. They haven't been checked against measurements, and aren't rates of growth or etching.", "tables": [{"of": "From the gas over the saddle. It's for a free site and an ideal gas at 1 Torr, and holds while adsorbed molecules mostly desorb again. None is given where they would mostly fill the site.", "rates": [{"celsius": 400, "log10_per_second": {"r²SCAN+rVV10": -0.5, "HSE06-D3(BJ)": 0.3, "rev-vdW-DF2": -0.9, "RPBE": -4.8, "ωB97M-V": -2.9}, "spread_in_decades": 3.2}, {"celsius": 550, "log10_per_second": {"r²SCAN+rVV10": 0.1, "HSE06-D3(BJ)": 0.8, "rev-vdW-DF2": -0.2, "RPBE": -3.4, "ωB97M-V": -1.8}, "spread_in_decades": 2.6}, {"celsius": 700, "log10_per_second": {"r²SCAN+rVV10": 0.6, "HSE06-D3(BJ)": 1.1, "rev-vdW-DF2": 0.3, "RPBE": -2.3, "ωB97M-V": -1.0}, "spread_in_decades": 2.1}]}, {"of": "From the adsorbed complex over the saddle. The molecule can desorb instead, so this doesn't rank gases by how readily they react.", "rates": [{"celsius": 400, "log10_per_second": {"r²SCAN+rVV10": 5.5, "HSE06-D3(BJ)": 4.9, "rev-vdW-DF2": 6.3, "RPBE": null, "ωB97M-V": 3.1}, "spread_in_decades": 3.2}, {"celsius": 550, "log10_per_second": {"r²SCAN+rVV10": 6.8, "HSE06-D3(BJ)": 6.4, "rev-vdW-DF2": 7.5, "RPBE": null, "ωB97M-V": 4.9}, "spread_in_decades": 2.6}, {"celsius": 700, "log10_per_second": {"r²SCAN+rVV10": 7.8, "HSE06-D3(BJ)": 7.4, "rev-vdW-DF2": 8.3, "RPBE": null, "ωB97M-V": 6.1}, "spread_in_decades": 2.2}]}, {"of": "Backwards from the path's end over the saddle.", "rates": [{"celsius": 400, "log10_per_second": {"r²SCAN+rVV10": 9.1, "HSE06-D3(BJ)": 8.9, "rev-vdW-DF2": 9.5, "RPBE": 9.5, "ωB97M-V": 7.2}, "spread_in_decades": 2.3}, {"celsius": 550, "log10_per_second": {"r²SCAN+rVV10": 9.8, "HSE06-D3(BJ)": 9.6, "rev-vdW-DF2": 10.1, "RPBE": 10.1, "ωB97M-V": 8.2}, "spread_in_decades": 1.9}, {"celsius": 700, "log10_per_second": {"r²SCAN+rVV10": 10.3, "HSE06-D3(BJ)": 10.1, "rev-vdW-DF2": 10.5, "RPBE": 10.5, "ωB97M-V": 8.9}, "spread_in_decades": 1.6}]}]}, "states": {"about": "All of these are r²SCAN+rVV10's, unless a key names another method. An atom's number is its place in the cell, and a bonded neighbour is any atom within about 1.3 times the sum of the covalent radii, which at a saddle can be a mere contact. Energies count from the surface before the step, with any arriving gas far away. An imaginary wavenumber is from DFT's curvature along a direction that the optimiser's model gave, so its size is a lower limit. Stiff vibrations are the harmonic ones above 1300 cm⁻¹, of the atoms around the reacting bonds alone. A slab's gap and edges are those of the whole thin slab at its k-points, surface states and underside included, so they aren't the material's own. Those points omit Γ, so they can overstate even the slab's gap, and serve only to compare states. Where a molecule has no bound empty level, its LUMO is a state of its box. The dipole is the whole cell's, and is positive where its positive end is on top.", "in_order": [{"state": "the surface before the step", "is": "a minimum", "bonded_neighbours_Å": {"Bi2": "Ga5 2.66, Ga4 2.67, Ga14 2.76", "Ga5": "As3 2.40, As17 2.41, Bi2 2.66"}, "bader_charges_e": {"Bi2": -0.17, "Ga5": 0.53}, "gap_eV": {"r²SCAN+rVV10": 1.73, "HSE06-D3(BJ)": 2.11}, "band_edges_from_the_vacuum_eV": {"r²SCAN+rVV10": {"highest_filled": -5.38, "lowest_empty": -3.65}, "HSE06-D3(BJ)": {"highest_filled": -5.55, "lowest_empty": -3.44}}, "dipole_e_Å": -0.05}, {"state": "the arriving gas", "is": "a molecule of AsH₃", "lengths_Å": {"As73–H74": 1.52}, "stiff_vibrations_per_cm": [2189, 2204, 2204], "bonded_neighbours_Å": {"As73": "H76 1.52, H75 1.52, H74 1.52", "H74": "As73 1.52"}, "bader_charges_e": {"As73": 0.75, "H74": -0.25}, "homo_lumo_gap_eV": {"r²SCAN+rVV10": 6.79, "HSE06-D3(BJ)": 6.85}}, {"state": "the adsorbed complex", "is": "a minimum off the path, the lowest that was found with the gas whole, which may lie at another site", "energy_eV": -0.65, "lengths_Å": {"As73–H74": 1.5, "As73–Ga5": 2.63, "As73–As3": 3.69}, "stiff_vibrations_per_cm": [2212, 2236, 2255], "bonded_neighbours_Å": {"As3": "Ga6 2.39, Ga5 2.43, Ga15 2.45", "Ga5": "As17 2.42, As3 2.43, As73 2.63, Bi2 2.70", "As73": "H74 1.50, H76 1.50, H75 1.51, Ga5 2.63", "H74": "As73 1.50"}, "bader_charges_e": {"As3": -0.68, "Ga5": 0.57, "As73": 0.74, "H74": -0.2, "sum over the atoms from the gas": 0.11}, "gap_eV": {"r²SCAN+rVV10": 1.77, "HSE06-D3(BJ)": 2.15}, "dipole_e_Å": 0.27}, {"state": "the path's start", "is": "a minimum", "energy_eV": -0.32, "lengths_Å": {"As73–Ga5": 3.42, "H74–Bi2": 3.81, "As73–H74": 1.54}}, {"state": "the saddle", "is": "a saddle", "energy_eV": 0.4, "lengths_Å": {"As73–Ga5": 2.59, "H74–Bi2": 2.22, "As73–H74": 2.09}, "angles_deg": {"H74–As73–Ga5": 41, "As73–H74–Bi2": 159}, "imaginary_wavenumber_per_cm": 548, "stiff_vibrations_per_cm": [1412, 2131, 2169], "bonded_neighbours_Å": {"Bi2": "H74 2.22, Ga4 2.67, Ga14 2.75, Ga5 2.91", "Ga5": "H74 1.69, As3 2.39, As17 2.41, As73 2.59, Bi2 2.91", "As73": "H75 1.52, H76 1.53, Ga5 2.59", "H74": "Ga5 1.69, Bi2 2.22"}, "bader_charges_e": {"Bi2": -0.05, "Ga5": 0.67, "As73": 0.4, "H74": -0.24, "sum over the atoms from the gas": -0.31}, "gap_eV": {"r²SCAN+rVV10": 1.75, "HSE06-D3(BJ)": 2.11}, "dipole_e_Å": -0.01}, {"state": "the path's end", "is": "a minimum", "energy_eV": -0.1, "lengths_Å": {"As73–Ga5": 2.43, "H74–Bi2": 1.85, "As73–H74": 3.32}, "stiff_vibrations_per_cm": [1691, 2120, 2162], "bonded_neighbours_Å": {"Bi2": "H74 1.85, Ga4 2.68, Ga14 2.76, Ga5 3.37", "Ga5": "H74 1.78, As3 2.41, As73 2.43, As17 2.45, Bi2 3.37", "As73": "H75 1.52, H76 1.53, Ga5 2.43", "H74": "Ga5 1.78, Bi2 1.85"}, "bader_charges_e": {"Bi2": 0.2, "Ga5": 0.73, "As73": 0.29, "H74": -0.36, "sum over the atoms from the gas": -0.57}, "gap_eV": {"r²SCAN+rVV10": 1.77, "HSE06-D3(BJ)": 2.16}, "dipole_e_Å": -0.1, "other_bonds_since_the_reactants": "Ga5–H74 formed, and Bi2–Ga5 parted"}]}, "structures": {"about": "Positions in Å of the reacting groups and the atoms that hold them, with the vacuum along +z. The slab is periodic in its plane, so two bonded atoms may be printed a cell apart. The minima and saddles are r²SCAN+rVV10's.", "the path's start": "Bi2 3.99 1.08 15.87; As3 8.03 1.13 15.48; Ga4 1.91 2.42 14.90; Ga5 6.09 2.45 14.94; Ga14 3.99 -0.06 13.36; As17 6.00 4.17 13.25; As73 7.25 4.05 17.73; H74 6.35 4.01 16.48; H75 6.37 5.14 18.33; H76 6.42 2.96 18.40", "the saddle": "Bi2 4.01 1.05 15.84; As3 8.03 1.06 15.49; Ga4 1.90 2.39 14.90; Ga5 6.30 2.68 15.13; Ga14 4.00 -0.04 13.31; As17 5.99 4.17 13.26; As73 6.65 4.02 17.32; H74 5.18 2.85 16.39; H75 5.37 4.84 17.44; H76 6.14 2.96 18.29", "the path's end": "Bi2 3.88 1.00 15.84; As3 7.97 1.08 15.48; Ga4 1.79 2.37 14.88; Ga5 6.54 3.02 15.37; Ga14 3.97 -0.07 13.30; As17 6.04 4.18 13.28; As73 6.74 4.17 17.50; H74 4.84 2.51 15.36; H75 5.52 5.05 17.27; H76 5.89 3.07 18.14"}, "run_times": ["relaxations with the learned potential PET-MAD and D3(BJ) (72 atoms): 23 s on 8 vCPUs (AMD EPYC).", "search for the step's paths with the learned potential PET-MAD and D3(BJ) (76 atoms): 525 s on 16 vCPUs (Intel Xeon).", "r²SCAN+rVV10 relaxation in our DFT code, with the learned potential PET-MAD choosing the steps, 4 runs (72 to 76 atoms): 60 to 77 s each on 16 vCPUs (AMD EPYC, Intel Xeon).", "r²SCAN+rVV10 single point in our DFT code, with a search for lower electronic states, 7 runs (72 to 76 atoms): 173 to 296 s each on 16 vCPUs (AMD EPYC 9755, Intel Xeon).", "r²SCAN+rVV10 relaxation of a molecule in our DFT code, with the learned potential PET-MAD choosing the steps (4 atoms): 14 s on 8 vCPUs (AMD EPYC).", "r²SCAN+rVV10 single point of a molecule in our DFT code, with a search for lower electronic states (4 atoms): 15 s on 8 vCPUs (AMD EPYC).", "r²SCAN+rVV10 search for saddles and their ends in our DFT code, with the learned potential PET-MAD choosing the steps (76 atoms): 652 s on 16 vCPUs (AMD EPYC).", "rev-vdW-DF2 single point of a molecule in our DFT code, with a search for lower electronic states (4 atoms): 11 s on 8 vCPUs (AMD EPYC).", "RPBE single point of a molecule in our DFT code, with a search for lower electronic states (4 atoms): 7 s on 8 vCPUs (AMD EPYC).", "HSE06-D3(BJ) single point of a molecule in our DFT code, with a search for lower electronic states (4 atoms): 12 s on 8 vCPUs (AMD EPYC).", "ωB97M-V single point of a molecule in our DFT code, with a search for lower electronic states (4 atoms): 36 s on 8 vCPUs (AMD EPYC).", "rev-vdW-DF2 single point in our DFT code, with a search for lower electronic states (72 atoms): 178 s on 16 vCPUs (Intel Xeon).", "RPBE single point in our DFT code, with a search for lower electronic states (72 atoms): 244 s on 16 vCPUs (Intel Xeon).", "HSE06-D3(BJ) single point in our DFT code, with a search for lower electronic states (72 atoms): 21 s on one H100.", "ωB97M-V single point in our DFT code, with a search for lower electronic states (72 atoms): 52 s on one H100.", "rev-vdW-DF2 single points on 3 structures in our DFT code, with a search for lower electronic states (76 atoms): 536 s on 16 vCPUs (Intel Xeon).", "RPBE single points on 3 structures in our DFT code, with a search for lower electronic states (76 atoms): 247 s on 16 vCPUs (AMD EPYC).", "HSE06-D3(BJ) single points on 3 structures in our DFT code, with a search for lower electronic states (76 atoms): 62 s on one H100.", "ωB97M-V single points on 3 structures in our DFT code, with a search for lower electronic states (76 atoms): 189 s on one H100.", "r²SCAN+rVV10 force constants by finite differences in our DFT code, 4 runs (72 to 76 atoms): 911 to 1,901 s each on 16 vCPUs (AMD EPYC, Intel Xeon).", "r²SCAN+rVV10 force constants by finite differences in our DFT code (4 atoms): 38 s on 8 vCPUs (AMD EPYC)."]}